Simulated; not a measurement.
{"material": "amorphous Nb₅₈La₄₂ oxide", "family": "optical oxide films and glasses", "design": {"base": "Nb", "second": "La", "second_percent": 42, "third": null, "third_percent": 0, "fourth": null, "fourth_percent": 0}, "nominal_atomic_percent": {"La": 13.64, "Nb": 18.83, "O": 67.53}, "method": "One cell of this glass, which learned potentials quenched from the melt and DFT then relaxed. One cell's values scatter about the glass's. Springs kept the hot anions from pairing. So fast a quench leaves more disorder than a real glass has, and the composition may really crystallise or unmix. VASP then calculated the cells in r²SCAN+rVV10 at one k-point, without spin. A cell counts as relaxed if no force is over 0.15 eV/Å. A learned potential proposes how the ions follow a strain or a field, and directions in which it slides are pinned. That can leave one cell's modulus a fifth too high. The moduli are Voigt's averages, an upper bound. Neighbours are counted within 1.32 times the cation's usual distance to its three nearest anions, and their means are over the cations. The mean bond length averages each kind of bond's median. The formation energy is from the elements' crystals and molecules, whose runs had their own cutoff and k-meshes, with no correction. The electrons' responses are plain r²SCAN's. The spectrum is of independent electrons on a finer mesh, with the empty bands raised by HSE06's shift. Tauc's line is fitted where α is 30,000 to 200,000 per cm, and no gap is given where it ends well below the cells' lowest transitions. The index is at 633 nm, from ε∞ in a finite field, with that spectrum's dispersion.", "check_against_measurements": {"summary": "Against measurements on dense films and bulk glasses of oxides and oxynitrides, this method's mean error, and its root-mean-square error in a change, were: density 1% low and 5% (45 cases); Young's modulus 18% low and 21% (29 cases); index 1% high and 3% (34 cases); dielectric constant κ 3% low and 37% (76 cases); Tauc gap 13% low and 23% (31 cases, and 1 with no value). Over amorphous materials of all sorts, they were 1% high and 2% for 50 bond lengths, and 1% high and 13% for 53 coordination numbers. No formation energy or thermal conductivity was compared.", "properties": {"density": {"bar": "met", "least_change_taken_as_resolved": "12%"}, "Young's modulus": {"bar": "missed, with an error in a change of 21% (23% among films), against a bar of 11% and 64% for predicting no change", "least_change_taken_as_resolved": "26%"}, "refractive index": {"bar": "missed, with an error in a change of 4.1% among films, against a bar of 3.5% and 19% for predicting no change", "least_change_taken_as_resolved": "7%"}, "dielectric constant κ": {"bar": "missed, with an error in a change of 37% (45% among films), against a bar of 15% and 90% for predicting no change", "least_change_taken_as_resolved": "57%"}, "Tauc gap": {"bar": "missed, with an error in a change of 23%, against a bar of 9% and 39% for predicting no change", "least_change_taken_as_resolved": "26%"}, "mean bond length": {"bar": "missed, with an error in a change of 2.7% among films, against a bar of 2% and 22% for predicting no change", "least_change_taken_as_resolved": "4%"}, "mean coordination number": {"bar": "missed, with an error in a change of 13% (15% among films), against a bar of 10% and 69% for predicting no change", "least_change_taken_as_resolved": "17%"}}}, "known_limit": "In the comparison with measurements, five of nine films with much La or Zr had a calculated κ of 1.6 to 1.8 times the measured one, though two of LaLuO₃ had a third too little. So a rise in κ that comes from adding either may not be real.", "atoms_in_the_cell": {"La": 14, "Nb": 18, "O": 66}, "density_g_per_cm3": 5.324, "youngs_modulus_gpa": 77.196, "mean_coordination": 6.562, "mean_bond_length_angstrom": 2.249, "formation_energy_ev_per_atom": -3.283, "bulk_modulus_gpa": 57.982, "shear_modulus_gpa": 30.2, "failures": [], "structure_from_the_learned_potential": {"cubic_cell_side_angstrom": 11.406, "positions_angstrom": {"La": [[7.015, 3.583, 7.071], [8.916, 0.682, 9.049], [4.377, 6.801, 6.978], [6.122, 1.093, 3.935], [2.487, 2.055, 5.338], [9.721, 1.365, 5.161], [0.728, 9.681, 10.548], [6.449, 8.195, 2.575], [3.117, 4.943, 10.596], [8.759, 6.705, 5.885], [3.909, 2.067, 1.128], [0.687, 4.181, 2.148], [10.126, 5.476, 10.554], [11.176, 8.426, 2.475]], "Nb": [[5.597, 0.542, 7.445], [0.621, 2.317, 10.774], [8.978, 5.56, 2.657], [5.482, 4.875, 4.065], [3.397, 9.187, 1.229], [2.2, 5.937, 4.676], [8.585, 2.162, 1.347], [1.338, 0.339, 2.521], [0.909, 6.882, 8.196], [4.993, 9.646, 9.945], [10.555, 9.428, 7.314], [6.658, 11.117, 0.71], [1.782, 9.718, 5.364], [8.684, 8.972, 10.753], [6.496, 6.26, 9.322], [6.322, 5.107, 0.712], [7.315, 9.847, 5.864], [10.603, 3.565, 7.623]], "O": [[6.527, 1.535, 1.509], [8.236, 10.783, 4.634], [7.505, 4.932, 10.231], [10.279, 11.238, 7.094], [7.926, 9.491, 1.066], [9.819, 9.784, 9.338], [7.12, 10.156, 10.2], [5.035, 5.219, 8.76], [7.34, 10.964, 7.507], [10.542, 2.919, 9.458], [2.85, 4.173, 1.274], [0.494, 1.152, 3.978], [9.167, 2.263, 7.376], [2.333, 11.249, 6.14], [3.228, 9.326, 10.413], [2.743, 8.219, 5.802], [9.279, 4.746, 7.02], [7.322, 5.341, 4.112], [0.201, 7.209, 9.878], [9.934, 4.244, 3.534], [8.375, 0.725, 0.051], [0.955, 6.647, 3.527], [0.26, 2.79, 6.351], [10.442, 5.864, 1.452], [5.631, 10.797, 5.713], [6.55, 1.757, 8.507], [6.071, 10.61, 2.441], [0.188, 5.088, 8.429], [5.409, 5.747, 2.258], [5.228, 3.745, 0.099], [2.712, 6.779, 8.726], [7.027, 6.278, 7.509], [10.82, 7.344, 6.979], [0.103, 10.665, 1.643], [1.916, 5.83, 6.48], [4.508, 10.863, 8.504], [7.743, 6.481, 1.34], [5.137, 0.102, 11.09], [0.686, 4.38, 11.12], [5.438, 6.407, 11.055], [10.271, 8.575, 0.28], [7.482, 2.237, 5.309], [4.758, 1.811, 6.362], [1.76, 8.302, 1.007], [5.28, 9.048, 0.434], [0.868, 9.081, 8.117], [7.855, 3.974, 1.561], [8.874, 1.404, 2.929], [2.069, 4.165, 4.193], [9.266, 7.206, 3.564], [8.227, 7.388, 9.983], [2.375, 2.539, 10.244], [4.045, 6.272, 4.436], [10.241, 2.759, 0.707], [8.736, 8.852, 6.859], [5.081, 3.217, 3.431], [6.756, 8.202, 5.123], [3.097, 1.186, 3.288], [4.123, 8.501, 2.728], [1.768, 9.93, 3.514], [5.261, 4.704, 5.933], [5.517, 8.129, 8.916], [0.122, 0.594, 10.237], [11.304, 9.449, 5.449], [1.267, 1.846, 1.228], [2.848, 10.971, 1.252]]}}, "structure_relaxed_by_dft": {"cubic_cell_side_angstrom": 11.338, "positions_angstrom": {"La": [[6.934, 3.582, 7.083], [8.864, 0.702, 9.023], [4.479, 6.788, 6.85], [6.05, 1.057, 3.938], [2.471, 2.093, 5.345], [9.643, 1.357, 5.173], [0.757, 9.615, 10.496], [6.434, 8.105, 2.606], [3.086, 4.907, 10.458], [8.711, 6.671, 5.836], [3.906, 2.044, 1.089], [0.718, 4.159, 2.155], [10.106, 5.541, 10.497], [11.071, 8.394, 2.491]], "Nb": [[5.539, 0.56, 7.446], [0.6, 2.309, 10.703], [8.913, 5.508, 2.638], [5.425, 4.829, 3.997], [3.376, 9.12, 1.244], [2.194, 5.968, 4.67], [8.54, 2.119, 1.363], [1.335, 0.361, 2.521], [0.985, 6.867, 8.072], [4.967, 9.572, 9.889], [10.472, 9.38, 7.28], [6.61, 11.008, 0.731], [1.738, 9.654, 5.36], [8.641, 8.899, 10.687], [6.468, 6.227, 9.253], [6.3, 5.043, 0.663], [7.217, 9.772, 5.869], [10.548, 3.577, 7.595]], "O": [[6.48, 1.507, 1.505], [8.137, 10.666, 4.611], [7.495, 4.89, 10.15], [10.196, 11.191, 7.07], [7.91, 9.412, 1.082], [9.783, 9.711, 9.284], [7.069, 10.064, 10.14], [5.03, 5.152, 8.668], [7.277, 10.918, 7.484], [10.458, 2.937, 9.431], [2.876, 4.174, 1.224], [0.464, 1.214, 3.935], [9.103, 2.282, 7.356], [2.325, 11.182, 6.119], [3.214, 9.191, 10.377], [2.63, 8.063, 5.73], [9.227, 4.751, 6.978], [7.264, 5.336, 4.077], [0.32, 7.195, 9.784], [9.864, 4.223, 3.562], [8.335, 0.67, 0.077], [0.901, 6.618, 3.535], [0.283, 2.774, 6.339], [10.396, 5.829, 1.477], [5.538, 10.739, 5.734], [6.502, 1.753, 8.525], [6.044, 10.513, 2.473], [0.212, 5.084, 8.39], [5.38, 5.708, 2.195], [5.222, 3.697, 0.004], [2.784, 6.8, 8.587], [6.973, 6.227, 7.413], [10.78, 7.329, 6.898], [0.098, 10.619, 1.621], [1.88, 5.696, 6.458], [4.443, 10.824, 8.513], [7.712, 6.443, 1.275], [5.098, 0.098, 11.036], [0.686, 4.358, 11.07], [5.413, 6.381, 10.947], [10.218, 8.438, 0.259], [7.4, 2.193, 5.328], [4.699, 1.841, 6.377], [1.74, 8.227, 1.031], [5.281, 9.008, 0.452], [0.904, 9.078, 7.998], [7.813, 3.943, 1.564], [8.809, 1.36, 2.947], [2.134, 4.188, 4.142], [9.14, 7.203, 3.518], [8.202, 7.339, 9.843], [2.34, 2.527, 10.113], [4.058, 6.261, 4.374], [10.205, 2.699, 0.745], [8.654, 8.8, 6.848], [5.055, 3.168, 3.337], [6.599, 8.125, 5.165], [3.077, 1.167, 3.291], [4.098, 8.454, 2.751], [1.766, 9.894, 3.513], [5.194, 4.631, 5.859], [5.516, 8.094, 8.811], [0.099, 0.587, 10.17], [11.179, 9.456, 5.381], [1.297, 1.85, 1.211], [2.816, 10.905, 1.214]]}}, "run_times": ["melt and quench on the learned potential PET-MAD-S 1.6 (with VASP's single points, to correct its pressure), 6 runs (98 to 99 atoms): 4,306 to 5,817 s each on 4 vCPUs (AMD EPYC, Intel Xeon).", "r²SCAN+rVV10 relaxation in VASP, 6 runs (98 to 99 atoms): 620 to 1,667 s each on 16 vCPUs (AMD EPYC, Intel Xeon).", "r²SCAN response to a field in VASP, 4 runs (98 to 99 atoms): 2,104 to 5,361 s each on 16 vCPUs (AMD EPYC, Intel Xeon).", "r²SCAN+rVV10 force constants in VASP, 4 runs (98 to 99 atoms): 882 to 1,532 s each on 16 vCPUs (AMD EPYC, Intel Xeon).", "r²SCAN+rVV10 elastic constants in VASP, 6 runs (98 to 99 atoms): 1,199 to 1,968 s each on 16 vCPUs (AMD EPYC, Intel Xeon).", "HSE06 levels in VASP, 4 runs (98 to 99 atoms): 277 to 395 s each on 16 vCPUs (AMD EPYC, Intel Xeon).", "r²SCAN optical spectrum in VASP, 4 runs (98 to 99 atoms): 899 to 1,698 s each on 16 vCPUs (AMD EPYC, Intel Xeon).", "r²SCAN response to a field in VASP (again, by damped steps, as the Born charges had missed their sum rule), 2 runs (98 to 99 atoms): 2,853 to 5,735 s each on 16 vCPUs (AMD EPYC, Intel Xeon)."]}